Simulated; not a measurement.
{"material": "amorphous Sn₄₈Zn₃₇Ge₁₅ oxide", "family": "amorphous oxide semiconductors", "design": {"base": "Sn", "second": "Ge", "second_percent": 15, "third": "Zn", "third_percent": 37, "fourth": null, "fourth_percent": 0}, "nominal_atomic_percent": {"Ge": 5.7, "O": 61.98, "Sn": 18.25, "Zn": 14.07}, "method": "One cell of this glass, which learned potentials quenched from the melt and DFT then relaxed. One cell's values scatter about the glass's. Springs kept the hot anions from pairing. So fast a quench leaves more disorder than a real glass has, and the composition may really crystallise or unmix. VASP then calculated the cells in r²SCAN+rVV10 at one k-point, without spin. A cell counts as relaxed if no force is over 0.15 eV/Å. A learned potential proposes how the ions follow a strain or a field, and directions in which it slides are pinned. That can leave one cell's modulus a fifth too high. The moduli are Voigt's averages, an upper bound. Neighbours are counted within 1.32 times the cation's usual distance to its three nearest anions, and their means are over the cations. The mean bond length averages each kind of bond's median. The formation energy is from the elements' crystals and molecules, whose runs had their own cutoff and k-meshes, with no correction. The electrons' responses are plain r²SCAN's. ε∞ is from our DFT code, by perturbation theory on a 3×3×3 mesh, with the cells as VASP had relaxed them. The ions' part of κ is VASP's, with Born charges from a finite field at one k-point. The spectrum is VASP's, of independent electrons on a 3×3×3 mesh, with the empty bands raised by HSE06's shift. Tauc's line is fitted where α is 30,000 to 200,000 per cm, and no gap is given where it ends well below the cells' lowest transitions. The index is at 633 nm, from our DFT code's ε∞, with that spectrum's dispersion.", "check_against_measurements": {"summary": "Against measurements on dense films and bulk glasses of oxides and oxynitrides, this method's mean error, and its root-mean-square error in a change, were: density 1% low and 5% (45 cases); Young's modulus 18% low and 21% (29 cases); index 1% high and 3% (34 cases); dielectric constant κ 3% low and 37% (76 cases); Tauc gap 13% low and 23% (31 cases, and 1 with no value). Over amorphous materials of all sorts, they were 1% high and 2% for 50 bond lengths, and 1% high and 13% for 53 coordination numbers. No formation energy or thermal conductivity was compared. Those cases had ε∞ from VASP's finite field at one k-point, so the index and κ with our DFT code's ε∞ haven't been compared with measurements.", "properties": {"density": {"bar": "met", "least_change_taken_as_resolved": "12%"}, "Young's modulus": {"bar": "missed, with an error in a change of 21% (23% among films), against a bar of 11% and 64% for predicting no change", "least_change_taken_as_resolved": "26%"}, "refractive index": {"bar": "missed, with an error in a change of 4.1% among films, against a bar of 3.5% and 19% for predicting no change", "least_change_taken_as_resolved": "7%"}, "dielectric constant κ": {"bar": "missed, with an error in a change of 37% (45% among films), against a bar of 15% and 90% for predicting no change", "least_change_taken_as_resolved": "57%"}, "mean bond length": {"bar": "missed, with an error in a change of 2.7% among films, against a bar of 2% and 22% for predicting no change", "least_change_taken_as_resolved": "4%"}, "mean coordination number": {"bar": "missed, with an error in a change of 13% (15% among films), against a bar of 10% and 69% for predicting no change", "least_change_taken_as_resolved": "17%"}}}, "atoms_in_the_cell": {"Ge": 6, "O": 62, "Sn": 18, "Zn": 14}, "density_g_per_cm3": 6.233, "youngs_modulus_gpa": 120.733, "mean_coordination": 5.237, "mean_bond_length_angstrom": 2.022, "formation_energy_ev_per_atom": -1.703, "static_dielectric_constant": 16.575, "refractive_index": 2.108, "bulk_modulus_gpa": 104.22, "shear_modulus_gpa": 46.19, "electronic_dielectric_constant": 4.239, "hse06_gap_between_levels_at_gamma_ev": 2.452, "failures": [], "structure_from_the_learned_potential": {"cubic_cell_side_angstrom": 10.619, "positions_angstrom": {"Ge": [[6.968, 5.004, 10.49], [5.307, 5.5, 2.738], [9.279, 1.67, 6.919], [4.292, 0.216, 8.794], [7.224, 6.924, 5.294], [3.341, 0.241, 5.445]], "O": [[0.068, 4.545, 4.989], [8.691, 4.922, 10.4], [1.749, 0.686, 4.794], [2.764, 3.519, 0.927], [7.052, 0.405, 5.268], [0.762, 9.329, 6.641], [1.353, 6.591, 6.676], [3.268, 0.636, 2.06], [3.388, 9.104, 5.66], [6.984, 2.627, 3.819], [9.484, 4.643, 7.621], [8.659, 1.729, 1.742], [5.819, 0.588, 7.796], [4.947, 3.684, 6.47], [4.268, 6.474, 1.724], [8.944, 9.359, 0.631], [1.207, 5.527, 2.419], [3.219, 0.777, 7.114], [7.654, 2.541, 6.885], [6.87, 5.797, 6.842], [4.927, 0.29, 10.52], [4.048, 2.115, 9.062], [8.898, 7.449, 6.519], [9.672, 4.259, 2.232], [0.661, 5.096, 10.336], [2.592, 3.434, 5.564], [9.668, 7.209, 9.07], [7.093, 10.352, 2.565], [6.541, 6.569, 9.807], [1.827, 4.1, 8.223], [8.951, 10.548, 7.001], [0.794, 7.746, 0.978], [7.711, 8.845, 8.439], [10.604, 7.445, 4.289], [10.595, 10.104, 9.193], [0.733, 0.02, 0.968], [3.91, 6.129, 6.944], [0.479, 1.987, 7.004], [1.873, 7.856, 8.959], [9.52, 1.937, 5.077], [5.473, 2.422, 1.412], [4.619, 8.914, 8.679], [0.935, 2.28, 2.98], [6.163, 8.205, 6.17], [6.637, 4.954, 1.668], [2.545, 0.047, 9.403], [9.833, 10.271, 3.369], [9.274, 2.078, 8.734], [2.856, 6.627, 4.289], [3.98, 5.895, 9.494], [2.01, 8.949, 3.33], [3.21, 8.525, 0.817], [4.333, 4.184, 3.414], [0.215, 2.472, 10.61], [9.003, 6.895, 1.999], [6.288, 3.854, 9.371], [5.935, 8.617, 0.847], [8.25, 5.505, 4.662], [7.603, 8.13, 4.067], [7.629, 0.718, 10.046], [4.585, 1.149, 4.697], [5.657, 6.137, 4.365]], "Sn": [[0.834, 2.71, 5.002], [9.599, 0.76, 0.065], [6.999, 9.871, 6.838], [3.777, 1.95, 0.447], [1.611, 8.053, 5.267], [2.295, 6.038, 8.385], [2.363, 7.179, 2.301], [1.538, 9.201, 10.357], [9.814, 8.798, 7.794], [4.715, 7.542, 10.323], [9.984, 5.749, 3.526], [1.305, 0.212, 2.849], [8.559, 8.844, 2.534], [8.246, 0.979, 3.742], [0.896, 3.715, 1.467], [10.56, 3.678, 8.965], [3.822, 5.016, 5.226], [9.959, 6.511, 0.268]], "Zn": [[6.045, 2.126, 5.746], [4.578, 9.85, 1.588], [3.26, 2.879, 7.428], [7.855, 6.782, 8.234], [10.229, 5.925, 6.414], [4.418, 8.015, 6.945], [4.979, 2.31, 3.239], [1.352, 0.289, 7.746], [8.046, 4.316, 6.245], [7.024, 2.111, 8.805], [7.241, 9.358, 10.24], [6.759, 1.043, 1.129], [7.938, 3.521, 2.381], [5.372, 4.979, 7.946]]}}, "structure_relaxed_by_dft": {"cubic_cell_side_angstrom": 10.607, "positions_angstrom": {"Ge": [[6.96, 4.991, 10.475], [5.294, 5.487, 2.732], [9.263, 1.669, 6.916], [4.293, 0.209, 8.784], [7.204, 6.909, 5.28], [3.335, 0.236, 5.442]], "O": [[0.088, 4.554, 4.973], [8.686, 4.91, 10.378], [1.738, 0.687, 4.8], [2.769, 3.514, 0.92], [7.045, 0.396, 5.247], [0.762, 9.325, 6.634], [1.345, 6.591, 6.682], [3.267, 0.642, 2.068], [3.391, 9.087, 5.662], [6.974, 2.633, 3.817], [9.471, 4.626, 7.603], [8.649, 1.733, 1.733], [5.807, 0.569, 7.762], [4.95, 3.681, 6.464], [4.247, 6.452, 1.711], [8.941, 9.353, 0.628], [1.216, 5.527, 2.409], [3.215, 0.771, 7.115], [7.633, 2.53, 6.884], [6.858, 5.786, 6.832], [4.938, 0.274, 10.519], [4.081, 2.111, 9.052], [8.897, 7.443, 6.501], [9.668, 4.262, 2.214], [0.672, 5.104, 10.305], [2.592, 3.423, 5.552], [9.645, 7.205, 9.067], [7.065, 10.345, 2.556], [6.524, 6.552, 9.78], [1.831, 4.087, 8.206], [8.944, 10.533, 6.99], [0.795, 7.74, 0.982], [7.699, 8.825, 8.418], [10.605, 7.449, 4.259], [10.579, 10.097, 9.184], [0.728, 0.03, 0.972], [3.901, 6.114, 6.948], [0.481, 1.994, 7.002], [1.861, 7.859, 8.952], [9.506, 1.943, 5.073], [5.466, 2.446, 1.392], [4.613, 8.901, 8.686], [0.933, 2.287, 2.979], [6.143, 8.193, 6.147], [6.638, 4.964, 1.667], [2.547, 0.067, 9.42], [9.819, 10.265, 3.364], [9.267, 2.073, 8.733], [2.854, 6.623, 4.292], [3.96, 5.895, 9.502], [2.013, 8.953, 3.339], [3.21, 8.532, 0.828], [4.323, 4.17, 3.415], [0.226, 2.472, 10.598], [8.986, 6.888, 1.993], [6.271, 3.839, 9.364], [5.955, 8.579, 0.867], [8.238, 5.491, 4.644], [7.62, 8.135, 4.079], [7.617, 0.706, 10.022], [4.576, 1.148, 4.691], [5.648, 6.136, 4.355]], "Sn": [[0.831, 2.71, 5.0], [9.583, 0.767, 0.054], [6.999, 9.847, 6.812], [3.771, 1.935, 0.442], [1.61, 8.044, 5.268], [2.28, 6.031, 8.394], [2.36, 7.186, 2.311], [1.535, 9.202, 10.356], [9.803, 8.787, 7.784], [4.707, 7.536, 10.329], [9.97, 5.748, 3.517], [1.301, 0.22, 2.85], [8.543, 8.839, 2.526], [8.233, 0.984, 3.732], [0.905, 3.716, 1.466], [10.557, 3.665, 8.945], [3.818, 5.006, 5.226], [9.949, 6.504, 0.269]], "Zn": [[6.02, 2.11, 5.754], [4.609, 9.84, 1.615], [3.27, 2.872, 7.421], [7.854, 6.759, 8.218], [10.213, 5.914, 6.401], [4.414, 7.997, 6.955], [4.976, 2.296, 3.225], [1.347, 0.298, 7.753], [8.02, 4.299, 6.226], [6.977, 2.096, 8.788], [7.236, 9.335, 10.219], [6.74, 1.05, 1.108], [7.929, 3.53, 2.382], [5.363, 4.981, 7.951]]}}, "run_times": ["r²SCAN response to a field in our DFT code, 4 runs (100 atoms): 27 to 33 s each on one H100."]}